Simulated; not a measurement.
{"formula": "Ti5NiPd4", "space_group": "P4/mmm", "property": "plasma frequency and Fermi velocity", "method": {"name": "r²SCAN", "program": "The DFT code and BoltzTraP2 26.3.1", "known_error": "In our tests on 28 metals, its plasma frequencies missed the measured ones by 13% in the median and were mostly too high, most of all in the magnets Fe and FeSn, at 1.7 and 2.6 times the measured."}, "notes": ["BoltzTraP2 interpolated the bands from 867 irreducible k-points. The sums over the Fermi surface are at 300 K, without spin–orbit coupling. The plasma frequency is Drude's, unscreened. All electrons are taken to have one mean free path λ, which isn't calculated. Correlations that make electrons heavier are left out.", "These are the figures of the magnetic order that is given, and can change much with that order.", "The remaining notes are on the crystal's structure and ground state.", "r²SCAN can give a metal moments that are too large, or that the real one lacks, and can choose the wrong order."], "caution": "The crystal's structure or ground state is in some doubt; see the notes after the results.", "structure": {"cell": {"a": 2.828, "c": 18.769}, "sites": [["Ti", "1a", 0, 0, 0], ["Ti", "2g", 0, 0, 0.2054], ["Ti", "2g", 0, 0, 0.4111], ["Ni", "1d", 0.5, 0.5, 0.5], ["Pd", "2h", 0.5, 0.5, 0.1029], ["Pd", "2h", 0.5, 0.5, 0.3081]], "relaxed_in": "r²SCAN", "starting_structure": "a calculated one from the Alexandria database"}, "values": {"plasma_frequency_eV": 4.05, "rms_fermi_velocity_1e5_m_per_s": 3.2, "resistivity_times_mean_free_path_1e-16_ohm_m2": 10.5, "lowest_plasma_frequency_eV": 3.91, "highest_plasma_frequency_eV": 4.13, "resistivity_times_mean_free_path_along_best_axis_1e-16_ohm_m2": 9.58, "resistivity_times_mean_free_path_along_worst_axis_1e-16_ohm_m2": 12.8, "spin_polarisation_of_current_percent": 4}, "ground_state": {"method": "r²SCAN", "program": "dft", "energy_above_hull_meV_per_atom": 26, "magnetic_order": "ferrimagnetic", "kind_of_order_is_decided_in_this_method": false}, "notes_on_the_results": {"notes": ["The plasma frequency is 4.13 eV in the ab plane and 3.91 along c, with a root mean square of 4.05.", "The resistivity times λ is 9.58 × 10⁻¹⁶ Ω m² in the ab plane and 12.8 along c, with a harmonic mean of 10.5.", "The mean plasma frequency is 2.92 eV for the majority spin and 2.81 eV for the minority spin, which add in squares. In these sums the two spins have 0.50 and 0.42 states per eV and atom, with root-mean-square velocities of 3.12 and 3.30 × 10⁵ m/s. With one relaxation time, the current's spin polarisation is 4%, in favour of the majority spin.", "The remaining notes are on the crystal's structure and ground state.", "The magnetic order is undecided, since the lowest states are too close to rank with confidence."]}, "run_times": {"this_property": ["r²SCAN single point with band energies, 8 runs (10 atoms, 576 k-points, spin-polarised): from 19 s (bands at 433 k-points) to 39 s (bands at 320 k-points) on 16 vCPUs, summing to 3.8 min.", "BoltzTraP2, band interpolation and Boltzmann transport, 4 runs (10 atoms): from 6 s (24 bands, 70 irreducible k-points) to 15 s (25 bands, 867 irreducible k-points) on 4 vCPUs (AMD EPYC), summing to 36 s.", "Together these used 63 vCPU-minutes."]}}